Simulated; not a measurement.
{"formula": "LaScSn", "space_group": "I4/mmm", "property": "magnetic moments under pressure", "method": {"name": "r²SCAN, from cells of slightly less and more volume with the shape and atoms relaxed, at 0 K", "program": "dft", "known_error": "In our tests of r²SCAN on three strongly magnetic metals, the net moment's fall with pressure was within 12% of the measured one in two of them, but three times too small in YFe₂, and in 29 crystals whose d ln m/d ln V was 1 or more, another meta-GGA found no magnetic order in half, and typically differed by a factor of two in the rest."}, "notes": ["The values leave out spin–orbit coupling.", "The remaining notes are on the crystal's structure and ground state.", "r²SCAN can give a metal moments that are too large, or that the real one lacks, and can choose the wrong order."], "values": {"log_moment_slope_with_log_volume": -0.06, "hydrostatic_bulk_modulus_GPa": 59.0}, "structure": {"cell": {"a": 4.575, "c": 17.012}, "sites": [["La", "4e", 0, 0, 0.1756], ["Sc", "4c", 0, 0.5, 0], ["Sn", "4e", 0, 0, 0.379]], "relaxed_in": "r²SCAN", "starting_structure": "a guess, made by putting other elements into another crystal's structure, and relaxing or resizing it with learned potentials"}, "ground_state": {"method": "r²SCAN", "program": "dft", "energy_above_hull_meV_per_atom": 0, "magnetic_order": "ferromagnetic"}, "notes_on_the_results": {"notes": ["With 2% less and more volume (steps of 0.02 in ln V), and the shape and atoms relaxed, in the same magnetic order, the pressure changes by +1.23 and −1.13 GPa, which is a bulk modulus of 59.0 GPa. Each 1% of volume changes a by 0.35% and c by 0.29%.", "The integral of the spin density's size, which is 0.39 μB per atom, changes by +0.15% when squeezed and by −0.08% when stretched, so d ln m/d ln V is −0.06. The net moment changes by +0.006 and −0.005 μB per formula unit."]}, "run_times": {"this_property": ["r²SCAN relaxation in a fixed cell, 5 runs (6 atoms, 512 k-points, spin-polarised): from 11 s (2 steps) to 23 s (4 steps) on 16 vCPUs (AMD EPYC), summing to 90 s."]}}